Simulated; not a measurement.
{"formula": "Ca2Ir2Ge", "space_group": "C2/c", "property": "Mössbauer parameters", "of": {"nucleus": "193Ir"}, "method": {"name": "r²SCAN", "program": "dft", "known_error": "These runs use's own PAW data, which differ from the ground state's."}, "notes": ["Spin–orbit coupling is left out, which can move the gradients at and beside Ir. In our tests it moved some heavy elements' by next to nothing, and Bi's in Bi₂Se₃ by over half."], "values": {"sites": {"Ir": {"isomer_shift_mm_per_s": 1.4, "quadrupole_splitting_mm_per_s": -4.16, "Vzz_1e21_V_per_m2": -25.6, "asymmetry": 0.58, "Vzz_axis": "towards a neighbouring Ir"}}}, "structure": {"cell": {"a": 9.733, "b": 5.771, "c": 7.54, "beta": 101.5}, "sites": [["Ca", "8f", 0.1459, 0.1376, 0.1415], ["Ir", "8f", 0.1369, 0.3509, 0.5104], ["Ge", "4e", 0, 0.5815, 0.25]], "relaxed_in": "r²SCAN", "starting_structure": "a calculated one from the Open Quantum Materials Database"}, "ground_state": {"method": "r²SCAN", "program": "dft", "energy_above_hull_meV_per_atom": 0, "magnetic_order": "none"}, "notes_on_the_results": {"notes": ["The parameters are for atoms at rest. Velocities are for the γ ray of 73 keV. The splitting has the sign of eQVzz, for the ground level's tabulated quadrupole moment Q of +751 mb (Stone, IAEA, INDC(NDS)-0833, 2021).", "By Löwdin's projections in the DFT code, Ir's d orbitals hold 8.17 electrons, and dxy + dx²−y² − (dxz + dyz)/2 − dz² is +0.28, with z along the axis of Vzz. These counts move charge from anions to cations, so they compare only between sites with like neighbours, and to about 0.03 electron. A positive imbalance makes Vzz more positive, but uneven p orbitals, which aren't counted, often outweigh it.", "The isomer shift is against Ir metal, from the density at the nucleus by a straight line that is fitted to the measured shifts of 7 sites. So few sites make the known error itself unsure, and five of them are complex ions, which we calculated in salts of our own choice."]}, "run_times": {"this_property": ["r²SCAN single point with electric field gradients (10 atoms, 2,025 k-points): 1.8 min on 16 vCPUs (Intel Xeon).", "r²SCAN single point with electric field gradients on a coarser k-mesh as a check (10 atoms, 968 k-points): 3.1 min on 4 vCPUs (Intel Xeon).", "r²SCAN single point (10 atoms, 450 k-points): 14 s on 16 vCPUs (AMD EPYC).", "Together these used 45 vCPU-minutes."]}}